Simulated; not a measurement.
{"formula": "Ce5Nb2O12", "space_group": "C2/m", "property": "magnetic ground state among collinear orders", "method": {"name": "r²SCAN+U (U = 1 eV on Ce)", "program": "dft", "known_error": "On oxides and halides of Ce and uranium we have tested it on only two measured magnets, which are too few to give its error."}, "notes": ["The moments are spins alone, and a site's is that within a sphere whose radius is about 0.4 of its atom's shortest bond.", "A label such as Ce1 counts that element's sites, in the structure's order.", "In our tests on UO₂, CeO₂ and CeF₃, the gap in r²SCAN+U was about 1 to 3 eV too narrow (against the measured gaps in Chen and Kaltsoyannis, J. Phys. Chem. C 126, 11426, 2022; Lukens et al., Chemical Science, 2023; and Itoh et al., Journal of Luminescence, 2009)."], "caution": "Some of these results are doubtful; see the notes after them.", "structure": {"cell": {"a": 12.819, "b": 6.078, "c": 7.768, "beta": 107.63}, "sites": [["Ce", "2a", 0, 0, 0], ["Ce", "4i", 0.3086, 0, 0.1403], ["Ce", "4i", 0.3101, 0, 0.671], ["Nb", "4h", 0, 0.231, 0.5], ["O", "4i", -0.0012, 0, 0.3103], ["O", "4i", 0.4994, 0, 0.6755], ["O", "8j", 0.1559, 0.2507, 0.0773], ["O", "8j", 0.1593, 0.2621, 0.5789]], "relaxed_in": "r²SCAN+U (U = 1 eV on Ce)", "starting_structure": "a calculated one from the Alexandria database"}, "values": {"magnetic_order": "antiferromagnetic", "kind_of_order_is_decided_in_this_method": false, "net_moment_μB_per_formula_unit": 0.0, "site_moments_μB": {"Ce1": [0.97, -0.97], "Ce2": [0.9, -0.9], "Ce3": [0.93, -0.93], "Nb": [0.19, -0.19], "O1": [0.03, -0.03], "O2": [0.03, -0.03]}, "list_of_orders": [{"order": "the ground state's order (spins opposed in all of the Nb–Nb pairs at 6.41 Å, none of the Ce2–Ce3 pairs at 3.65 Å, none of the Ce1–Ce2 pairs at 3.77 Å and all of the Ce3–Nb pairs at 3.51 Å)", "energy_meV_per_magnetic_atom": -3.1}, {"order": "spins opposed in none of the Nb–Nb pairs at 6.41 Å, none of the Ce2–Ce3 pairs at 3.65 Å, all of the Ce1–Ce2 pairs at 3.77 Å and all of the Ce3–Nb pairs at 3.51 Å", "energy_meV_per_magnetic_atom": -2.6}, {"order": "spins opposed in all of the Nb–Nb pairs at 6.41 Å, all of the Ce2–Ce3 pairs at 3.65 Å, half of the Ce1–Ce2 pairs at 3.77 Å and all of the Ce3–Nb pairs at 3.51 Å", "energy_meV_per_magnetic_atom": -2.5}, {"order": "parallel spins", "energy_meV_per_magnetic_atom": 0}]}, "ground_state": {"method": "r²SCAN+U", "program": "dft", "energy_above_hull_meV_per_atom": 14}, "notes_on_the_results": {"notes": ["By their coarse meshes of k-points, the list's energies can be several meV off.", "The magnetic order is undecided, since the lowest states are too close to rank with confidence. One of them has a net moment of 2.0 μB per formula unit, and the values are for another. Spins are parallel out to 3.65 Å, and opposed in all of the Ce2–Ce2 pairs at 3.78 Å and in all of the Ce2–Ce3 pairs at 3.88 Å. The spins form alternating (010) layers, 3.0 Å apart.", "This is the lowest state found from 57 collinear starts. The list's distances and energies, per Ce, are from rougher runs with fewer k-points, on the structure relaxed from parallel spins. With the full k-points, and relaxed only where that promised a gain, this state lies 2.1 meV per Ce below parallel spins. Relaxing this order promised next to no gain, so its structure is the one to which the parallel start relaxed. The list leaves out further states, from −1.8 up.", "The electrons with a U may settle in several states, and this is the lowest that a search found in this cell. The moment on Ce is the spin alone, without the orbital moment, which opposes the spin and is usually larger. A run that starts from free atoms' orbitals, with high parallel spins, ends instead in a metal. That lies 13 meV per atom above the lowest state that a search of the orbitals finds, with both on a starting guess that a learned potential had relaxed and DFT hadn't."]}}